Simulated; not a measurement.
{"formula": "UH2I2Cl2", "space_group": "C2/m", "property": "Bader charges", "method": {"name": "r²SCAN+rVV10, with Bader's analysis of the density", "program": "our DFT code", "known_error": "In our tests on over 100 crystals, our DFT code's and VASP's mean charges of an element differed by 0.01 e in the median, and by about 0.3 e at most, in perchlorates, where our DFT code's match a calculation with all the electrons."}, "notes": ["A Bader charge is not an oxidation state: in a salt it's usually smaller, and in an alloy it also counts how the atoms share the space.", "Our own script averages the atoms' charges, and gives any maximum of the density on a bond between two like atoms of a non-metal or metalloid to those atoms.", "The values leave out spin–orbit coupling.", "The remaining notes are on the crystal's structure and ground state.", "A partly filled 5f shell has several states in r²SCAN, and a calculation can end in one that is up to 0.1 eV per atom above the lowest, with another gap and another ranking of the magnetic orders.", "The ground state's moments on uranium are the spins alone, without the orbital moments that spin–orbit coupling brings. The real moments on uranium, and their order, may be quite different, or they may vanish.", "r²SCAN puts the filled 5f levels of uranium too high and the empty ones too low, so the real gap may be much wider than r²SCAN's, as it was by 1.5 to 2 eV in our tests of three dioxides.", "With spin–orbit coupling a gap in r²SCAN+rVV10 is usually too narrow, so it needn't be nearer the real one than the gap without.", "r²SCAN+rVV10 can choose the wrong magnetic order, or give one to a crystal that really has none."], "caution": "The crystal's structure or ground state is in some doubt; see the notes after the results.", "structure": {"cell": {"a": 13.767, "b": 4.43, "c": 9.542, "beta": 133.3}, "sites": [["U", "2a", 0, 0, 0], ["H", "4i", 0.0356, 0, 0.524], ["I", "4i", 0.4282, 0, 0.1418], ["Cl", "4i", 0.2356, 0, 0.3202]], "relaxed_in": "r²SCAN+rVV10", "starting_structure": "a calculated one from the Alexandria database"}, "values": {"mean_charges_e": {"U": 2.15, "H": 0.0, "I": -0.51, "Cl": -0.56}, "mean_basin_volumes_Å3": {"U": 20.9, "H": 10.2, "I": 48.5, "Cl": 35.6}}, "ground_state": {"method": "r²SCAN+rVV10", "program": "our DFT code", "energy_above_hull_meV_per_atom": 40, "magnetic_order": "ferromagnetic", "kind_of_order_is_decided_in_this_method": false}, "notes_on_the_results": {"notes": ["The remaining notes are on the crystal's structure and ground state.", "The magnetic order is undecided, since the lowest states are too close to rank with confidence."]}, "run_times": {"this_property": ["Our DFT code, r²SCAN+rVV10 single point with Bader charges (7 atoms, 192 k-points, spin-polarised): 3.3 min on 16 vCPUs (Intel Xeon)."]}}